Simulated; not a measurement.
{"formula": "Pu4C2Br5", "space_group": "C2/m", "property": "magnetic ground state among collinear orders", "method": {"name": "r²SCAN+rVV10", "program": "dft", "known_error": "On compounds of Ce, Yb and the actinides in our tests, it told rightly whether a magnet has a net moment or is an antiferromagnet in 29 of 41, and gave moments to 30 of 43 that have no magnetic order."}, "notes": ["The moments are spins alone, and a site's is that within a sphere whose radius is about 0.4 of its atom's shortest bond.", "A label such as Pu1 counts that element's sites, in the structure's order.", "The values with spin–orbit coupling rest on a further run, with no atom moved and the spins started along c. All the others leave it out. A small change in an actinide's spin doesn't show that the coupling matters little.", "The polarisation is averaged over about 0.1 eV.", "A partly filled 5f shell has several states in r²SCAN, and a calculation can end in one that is up to 0.1 eV per atom above the lowest, with another gap and another ranking of the magnetic orders. In our tests, r²SCAN's volumes for metals with moments on plutonium ran from 6% too small to 10% too large.", "The moments on plutonium are the spins alone, without the orbital moment, which opposes the spin and is usually as large or larger. The real moments on plutonium, and their order, may be quite different, and in many such metals they vanish. With five 5f electrons plutonium's real moment is about 1 μB at most, and with six it is zero, so a larger spin here doesn't mean a larger real moment.", "Without a U, r²SCAN+rVV10 can turn an insulating oxide or halide with moments into a metal.", "r²SCAN+rVV10 can give a metal moments that are too large, or that the real one lacks, and can choose the wrong order."], "caution": "Some of these results are doubtful; see the notes after them.", "structure": {"cell": {"a": 18.138, "b": 3.756, "c": 8.133, "beta": 100.35}, "sites": [["Pu", "4i", 0.1663, 0, 0.5627], ["Pu", "4i", 0.4972, 0, 0.2995], ["C", "4i", 0.0397, 0, 0.5136], ["Br", "2a", 0, 0, 0], ["Br", "4i", 0.3367, 0, 0.7184], ["Br", "4i", 0.3335, 0, 0.1608]], "relaxed_in": "r²SCAN+rVV10", "starting_structure": "a calculated one from the Alexandria database"}, "values": {"magnetic_order": "ferromagnetic", "kind_of_order_is_decided_in_this_method": false, "net_moment_μB_per_formula_unit": 21.0, "magnetisation_T": 0.9, "site_moments_μB": {"Pu1": 4.33, "Pu2": 4.61, "C": -0.1}, "spin_polarisation_at_fermi_level_percent": 100, "whole_band_gap_of_the_insulating_spin_eV": 0.72, "with_spin_orbit": {"sizes_of_spin_moments_μB": {"Pu": {"from": 4.14, "to": 4.4}}, "net_spin_moment_μB_per_formula_unit": 20.39}, "without_it_on_the_same_k_points": {"sizes_of_spin_moments_μB": {"Pu": {"from": 4.33, "to": 4.61}}, "net_spin_moment_μB_per_formula_unit": 21.0}, "list_of_orders": [{"order": "parallel spins", "energy_meV_per_magnetic_atom": 0}, {"order": "spins opposed in none of the Pu2–Pu2 pairs at 3.24 Å, none of the Pu1–Pu2 pairs at 3.84 Å, all of the Pu2–Pu2 pairs at 4.89 Å, none of the Pu1–Pu2 pairs at 6.00 Å and all of the Pu2–Pu2 pairs at 6.17 Å", "energy_meV_per_magnetic_atom": 8.5}, {"order": "spins opposed in half of the Pu2–Pu2 pairs at 3.24 Å, none of the Pu1–Pu2 pairs at 3.84 Å, half of the Pu2–Pu2 pairs at 4.89 Å, half of the Pu1–Pu2 pairs at 6.00 Å and half of the Pu2–Pu2 pairs at 6.17 Å", "energy_meV_per_magnetic_atom": 8.8}, {"order": "spins opposed in all of the Pu2–Pu2 pairs at 3.24 Å, none of the Pu1–Pu2 pairs at 3.84 Å, all of the Pu2–Pu2 pairs at 4.89 Å, all of the Pu1–Pu2 pairs at 6.00 Å and all of the Pu2–Pu2 pairs at 6.17 Å", "energy_meV_per_magnetic_atom": 19.6}]}, "ground_state": {"method": "r²SCAN+rVV10", "program": "dft", "energy_above_hull_meV_per_atom": 0}, "notes_on_the_results": {"notes": ["By their coarse meshes of k-points, the list's energies can be several meV off.", "The magnetic order is undecided, since the lowest states are too close to rank with confidence. One of them has opposed spins and no net moment, and the values are for another. The pairs that Br bridges at over 140° are Pu–Br–Pu at 6.00 Å (154°) and 6.17 Å (180°).", "This is the lowest state found from 25 collinear starts. The list's distances and energies, per Pu, are from rougher runs with fewer k-points, on the structure relaxed from parallel spins. With the two compared states relaxed and with the full k-points, the best other state (spins opposed in all of the Pu2–Pu2 pairs at 3.24 Å, none of Pu1–Pu2 at 3.84 Å, all of Pu2–Pu2 at 4.89 Å, all of Pu1–Pu2 at 6.00 Å and all of Pu2–Pu2 at 6.17 Å) lies 3.3 meV per Pu higher. The list leaves out further states, from +19.7 up.", "It is a half-metal, with its gap in the minority spin. DFT can miss strong correlation in the 5f bands of plutonium, so the real states at the Fermi level may be quite different.", "Spin–orbit coupling takes the ground state's density of states at the Fermi level from 0.43 to 0.13 per eV per atom."]}}